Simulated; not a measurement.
{"formula": "Na3AuIn3O8", "space_group": "C2/m", "property": "refractive index and optical absorption", "method": {"name": "r²SCAN by independent particles, moved to HSE06's gap, without excitons, local fields, phonons or spin–orbit coupling", "program": "dft", "known_error": "We have no test on magnets, and in our tests on 54 other crystals with direct gaps over 1.2 eV, it missed the refractive index measured below the gap by 3% on average."}, "notes": ["The onsets share the error of HSE06's gap. We have no test on such magnets, and in our tests on 44 magnetic insulators of 3d metals HSE06 missed the measured gap by 0.7 eV on average.", "The remaining notes are on the crystal's structure and ground state.", "r²SCAN can choose the wrong magnetic order, or give one to a crystal that really has none."], "caution": "Some of these results are doubtful; see the notes after them.", "values": {"refractive_index_at_long_wavelengths": 2.08, "electronic_permittivity": 4.34, "refractive_index_at_589_nm": 2.58, "refractive_index_at_589_nm_by_polarisation": {"at 29° from c": 2.06, "at 31° from b": 2.32, "at 23° from a": 3.22}, "birefringence_at_long_wavelengths": 0.307, "birefringence_at_589_nm": 1.158, "abbe_number": null, "onset_of_direct_absorption_at_1_per_μm_eV": 2.11, "onset_above_band_gap_eV": 0.39, "onset_of_direct_absorption_at_10_per_μm_eV": 2.16, "direct_absorption_at_589_nm_per_μm": 0, "efficiency_of_an_ideal_solar_cell_0.5_μm_thick_by_direct_absorption_percent": 10.7}, "structure": {"cell": {"a": 11.325, "b": 6.407, "c": 6.569, "beta": 124.22}, "sites": [["Na", "2a", 0, 0, 0], ["Na", "4e", 0.25, 0.25, 0], ["Au", "2c", 0, 0, 0.5], ["In", "2d", 0, 0.5, 0.5], ["In", "4f", 0.25, 0.25, 0.5], ["O", "4i", 0.2477, 0, 0.7192], ["O", "4i", 0.2661, 0, 0.288], ["O", "8j", 0.0123, 0.2315, 0.3011]], "relaxed_in": "r²SCAN", "starting_structure": "a calculated one from the Alexandria database"}, "ground_state": {"method": "r²SCAN", "program": "dft", "energy_above_hull_meV_per_atom": 67, "magnetic_order": "antiferromagnetic"}, "notes_on_the_results": {"notes": ["Every transition is moved up by 1.06 eV, which makes the least direct gap 2.11 eV, as in HSE06. The band gap in HSE06 is 1.72 eV, and without phonons nothing is absorbed between the two.", "The transition across r²SCAN's least direct gap is forbidden or nearly so: its Kane energy 2|p|²/m is under 0.01 eV. The first transition at that point whose mean Kane energy is 1 eV or more lies 3.04 eV higher. But absorption is strong just above that gap, so the transition across the least direct gap doesn't describe the edge.", "The polarisations' onsets lie close together: their spread, from where one reaches 1 per μm to where all do, is 0.05 eV.", "Up to 9 eV, the mean ε₂, smoothed by 0.1 eV, has peaks of 1.6 at 2.2 eV, 4.1 at 3.4 eV and 4.2 at 5.7 eV.", "The mean index rises by 0.0285 from 656 to 486 nm, for an Abbe number of 56.7, which doesn't count, since the crystal absorbs at or near those wavelengths.", "Sunlight (AM1.5G) offers 21.9 mA/cm² above the band gap of 1.72 eV, of which a film 500 nm thick on a mirror, with no reflection at its front, absorbs 8.3 by direct transitions. With only the radiative loss of a perfect absorber with that gap, a film's efficiency would be 10.7%. With so indirect a gap a real film also absorbs with a phonon's help, as silicon does, and could be far more efficient. That is as uncertain as the absorption near the edge.", "The shift exceeds the gap that it corrects, so the strength of the absorption near the edge is uncertain. Where that absorption is strong, the index is uncertain too, even at long wavelengths. In a magnet one shift for all transitions is crude, and those within an ion's own shell, which colour many such crystals, are missing. If p, d or f levels of Au form a band edge, spin–orbit coupling mixes them, which can brighten a weak or forbidden transition, though not one that parity forbids.", "The remaining notes are on the crystal's structure and ground state.", "Without a U, the gap in r²SCAN of a compound with moments on an open d shell can be several times too narrow."]}, "run_times": {"this_property": ["HSE06 single point with band energies (30 atoms, 24 k-points, bands at 5 k-points, spin-polarised): 48 s on 16 vCPUs (AMD EPYC).", "r²SCAN single point with independent-particle optics (30 atoms, 96 k-points, 24-point k-mesh for the optics, 220 bands, k·p interpolation between the k-points, spin-polarised): 96 s on 16 vCPUs (Intel Xeon).", "r²SCAN single point with independent-particle optics (30 atoms, 96 k-points, 1 k-point for the optics, 38 empty bands, spin-polarised): 28 s on 16 vCPUs (AMD EPYC).", "Together these used 46 vCPU-minutes."]}}